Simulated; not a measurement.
{"formula": "Na2YAcF8", "space_group": "I-4m2", "property": "effective masses", "method": {"name": "r²SCAN without spin–orbit coupling or phonons, as the bare bands' conductivity masses, averaged over each edge's carriers at 300 K", "program": "The DFT code and BoltzTraP2 26.3.1"}, "notes": ["A carrier's mass is the harmonic mean over directions.", "The distance to the next band is the least at one k-point, among the states within 0.1 eV of the edge.", "Spin–orbit coupling on its heavy atoms can change the masses markedly.", "Coordinates of k are in the reciprocal axes of the conventional cell.", "The remaining notes are on the crystal's structure and ground state.", "The gap of a halide in r²SCAN is typically 25 to 35% too narrow, by our tests."], "caution": "Some of these results are doubtful; see the notes after them.", "values": {"electron_mass_mₑ": 0.58, "electron_masses_by_direction_mₑ": {"in the ab plane": 0.57, "along c": 0.6}, "electron_density_of_states_mass_mₑ": 0.57, "effective_density_of_conduction_states_at_300_K_per_cm3": 1.1e+19, "conduction_bottom_at": "Γ", "distance_to_the_next_conduction_band_eV": 0.8, "hole_mass_mₑ": 4.3, "hole_masses_by_direction_mₑ": {"in the ab plane": 4.0, "along c": 5.3}, "hole_density_of_states_mass_mₑ": 6.6, "effective_density_of_valence_states_at_300_K_per_cm3": 4.3e+20, "valence_top_at": "Γ", "distance_to_the_next_valence_band_eV": 0.02}, "structure": {"cell": {"a": 5.589, "c": 11.24}, "sites": [["Na", "2a", 0, 0, 0], ["Na", "2c", 0, 0.5, 0.25], ["Y", "2b", 0, 0, 0.5], ["Ac", "2d", 0, 0.5, 0.75], ["F", "16j", 0.2382, 0.2348, 0.6183]], "relaxed_in": "r²SCAN", "starting_structure": "a calculated one from the Alexandria database"}, "ground_state": {"method": "r²SCAN", "program": "dft", "energy_above_hull_meV_per_atom": 52, "magnetic_order": "none"}, "notes_on_the_results": {"notes": ["With spin–orbit coupling the valence top is at a point near k = (0.47, 0.47, 0), so the holes' masses may differ from these."], "on_the_method": {"known_error": "We have no test on bands as narrow as its holes', whose masses depend strongly on the functional, and whose real carriers often hop as small polarons, while in our tests the electrons' masses of 12 semiconductors were 8% off HSE06's."}}, "run_times": {"this_property": ["r²SCAN single point with band energies (12 atoms, 75 k-points, bands at 38 k-points): 12 s on 4 vCPUs (AMD EPYC).", "r²SCAN single point with band energies, 4 runs (12 atoms, 75 k-points): from 8 s (bands at 172 k-points) to 32 s (bands at 320 k-points) on 16 vCPUs, summing to 76 s.", "BoltzTraP2, band interpolation and Boltzmann transport (12 atoms, 10 bands, 380 irreducible k-points): 7 s on 4 vCPUs (AMD EPYC).", "Together these used 22 vCPU-minutes."]}}